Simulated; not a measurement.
{"material": "amorphous Hf₈₆Zr₈Al₆ oxide", "family": "amorphous high-κ oxides", "design": {"base": "Hf", "second": "Al", "second_percent": 6, "third": "Zr", "third_percent": 8, "fourth": null, "fourth_percent": 0, "nitrogen": 0}, "nominal_atomic_percent": {"Al": 2.02, "Hf": 28.96, "O": 66.33, "Zr": 2.69}, "method": "One cell of this glass, which learned potentials quenched from the melt and DFT then relaxed. One cell's values scatter about the glass's. Springs kept the hot anions from pairing. So fast a quench leaves more disorder than a real glass has, and the composition may really crystallise or unmix. VASP then calculated the cells in r²SCAN+rVV10 at one k-point, without spin. A cell counts as relaxed if no force is over 0.15 eV/Å. A learned potential proposes how the ions follow a strain or a field, and directions in which it slides are pinned. That can leave one cell's modulus a fifth too high. The moduli are Voigt's averages, an upper bound. Neighbours are counted within 1.32 times the cation's usual distance to its three nearest anions, and their means are over the cations. The mean bond length averages each kind of bond's median. The formation energy is from the elements' crystals and molecules, whose runs had their own cutoff and k-meshes, with no correction. The electrons' responses are plain r²SCAN's. The spectrum is of independent electrons on a finer mesh, with the empty bands raised by HSE06's shift. Tauc's line is fitted where α is 30,000 to 200,000 per cm, and no gap is given where it ends well below the cells' lowest transitions. The index is at 633 nm, from ε∞ in a finite field, with that spectrum's dispersion.", "check_against_measurements": {"summary": "Against measurements on dense films and bulk glasses of oxides and oxynitrides, this method's mean error, and its root-mean-square error in a change, were: density 1% low and 5% (45 cases); Young's modulus 18% low and 21% (29 cases); index 1% high and 3% (34 cases); dielectric constant κ 3% low and 37% (76 cases); Tauc gap 13% low and 23% (31 cases, and 1 with no value). Over amorphous materials of all sorts, they were 1% high and 2% for 50 bond lengths, and 1% high and 13% for 53 coordination numbers. No formation energy or thermal conductivity was compared.", "properties": {"density": {"bar": "met", "least_change_taken_as_resolved": "12%"}, "Young's modulus": {"bar": "missed, with an error in a change of 21% (23% among films), against a bar of 11% and 64% for predicting no change", "least_change_taken_as_resolved": "26%"}, "refractive index": {"bar": "missed, with an error in a change of 4.1% among films, against a bar of 3.5% and 19% for predicting no change", "least_change_taken_as_resolved": "7%"}, "dielectric constant κ": {"bar": "missed, with an error in a change of 37% (45% among films), against a bar of 15% and 90% for predicting no change", "least_change_taken_as_resolved": "57%"}, "Tauc gap": {"bar": "missed, with an error in a change of 23%, against a bar of 9% and 39% for predicting no change", "least_change_taken_as_resolved": "26%"}, "mean bond length": {"bar": "missed, with an error in a change of 2.7% among films, against a bar of 2% and 22% for predicting no change", "least_change_taken_as_resolved": "4%"}, "mean coordination number": {"bar": "missed, with an error in a change of 13% (15% among films), against a bar of 10% and 69% for predicting no change", "least_change_taken_as_resolved": "17%"}}}, "atoms_in_the_cell": {"Al": 2, "Hf": 29, "O": 67, "Zr": 3}, "density_g_per_cm3": 8.864, "youngs_modulus_gpa": 145.124, "mean_coordination": 6.382, "mean_bond_length_angstrom": 2.094, "formation_energy_ev_per_atom": -3.698, "static_dielectric_constant": 17.585, "refractive_index": 2.084, "tauc_gap_ev": 5.547, "bulk_modulus_gpa": 127.973, "shear_modulus_gpa": 55.349, "electronic_dielectric_constant": 4.221, "hse06_gap_between_levels_at_gamma_ev": 5.42, "failures": [], "structure_from_the_learned_potential": {"cubic_cell_side_angstrom": 10.758, "positions_angstrom": {"Al": [[3.667, 10.065, 1.73], [9.182, 7.539, 10.265]], "Hf": [[2.459, 7.182, 5.415], [9.665, 2.205, 3.309], [5.617, 5.846, 4.745], [8.067, 8.606, 4.776], [10.236, 10.558, 1.073], [5.648, 2.671, 4.885], [0.668, 8.558, 8.514], [10.13, 0.471, 6.523], [9.073, 2.586, 9.662], [4.558, 10.072, 4.567], [5.614, 7.646, 7.498], [1.062, 9.752, 3.963], [3.847, 7.48, 10.332], [1.685, 4.485, 10.361], [9.832, 5.058, 1.69], [7.905, 10.155, 9.104], [4.069, 4.564, 7.624], [6.372, 5.09, 9.818], [10.122, 6.19, 4.767], [2.233, 1.884, 1.843], [8.594, 6.141, 7.643], [7.013, 3.294, 1.755], [7.388, 7.308, 1.776], [1.738, 1.522, 9.347], [2.25, 1.979, 5.874], [1.775, 4.565, 3.425], [4.512, 5.309, 1.98], [3.483, 10.091, 7.731], [8.237, 3.152, 6.528]], "O": [[5.154, 9.656, 2.524], [9.153, 7.421, 6.125], [6.261, 1.453, 1.23], [8.544, 6.851, 3.657], [3.9, 3.318, 5.94], [0.381, 9.067, 2.199], [4.511, 8.842, 8.985], [6.688, 4.384, 5.623], [1.064, 0.818, 0.37], [3.671, 1.166, 8.686], [5.252, 3.534, 8.8], [7.516, 2.281, 3.539], [3.308, 3.569, 2.48], [0.951, 3.699, 1.618], [1.15, 0.242, 5.541], [1.537, 2.696, 4.191], [1.912, 7.397, 9.733], [7.728, 9.02, 2.748], [8.535, 4.093, 8.315], [5.09, 1.147, 3.78], [10.002, 7.136, 8.682], [9.122, 3.079, 1.412], [6.51, 7.406, 5.572], [4.218, 6.219, 6.29], [5.588, 6.656, 0.477], [5.299, 4.008, 0.641], [9.844, 9.838, 7.959], [7.305, 3.257, 10.382], [9.398, 7.111, 1.227], [2.948, 8.597, 1.069], [4.62, 9.026, 6.374], [2.886, 5.857, 0.774], [10.635, 8.813, 10.501], [2.344, 4.416, 8.444], [6.589, 5.845, 7.798], [0.666, 6.204, 2.658], [2.938, 8.763, 4.27], [1.734, 10.285, 8.773], [3.654, 0.539, 6.007], [5.704, 4.172, 3.301], [7.733, 5.226, 1.631], [4.522, 6.157, 8.936], [9.558, 2.102, 5.359], [10.056, 4.308, 3.61], [8.012, 6.237, 9.845], [9.578, 10.014, 4.984], [3.762, 0.75, 0.747], [0.633, 7.915, 4.793], [3.467, 5.859, 3.789], [1.007, 1.847, 7.423], [9.153, 0.636, 10.286], [5.784, 6.734, 2.959], [1.331, 5.478, 5.28], [8.866, 1.569, 7.863], [2.703, 0.102, 3.017], [2.789, 2.786, 10.634], [0.166, 5.699, 0.055], [8.8, 0.538, 2.278], [6.608, 10.067, 4.752], [9.344, 4.929, 6.153], [0.383, 0.924, 2.74], [2.148, 8.329, 7.108], [6.699, 1.909, 6.284], [6.328, 0.546, 9.347], [7.256, 8.624, 7.935], [0.262, 3.068, 9.735], [7.951, 8.84, 10.63]], "Zr": [[6.836, 0.194, 2.781], [1.026, 7.496, 1.011], [5.112, 1.861, 10.222]]}}, "structure_relaxed_by_dft": {"cubic_cell_side_angstrom": 10.72, "positions_angstrom": {"Al": [[3.645, 10.028, 1.714], [9.159, 7.527, 10.222]], "Hf": [[2.465, 7.146, 5.367], [9.619, 2.193, 3.304], [5.628, 5.827, 4.728], [8.056, 8.57, 4.735], [10.193, 10.507, 1.068], [5.646, 2.652, 4.869], [0.676, 8.52, 8.466], [10.113, 0.497, 6.5], [9.037, 2.588, 9.66], [4.543, 10.032, 4.544], [5.574, 7.609, 7.486], [1.039, 9.726, 3.955], [3.817, 7.459, 10.291], [1.672, 4.48, 10.311], [9.774, 5.049, 1.7], [7.896, 10.118, 9.051], [4.07, 4.554, 7.588], [6.363, 5.051, 9.783], [10.095, 6.157, 4.766], [2.219, 1.881, 1.847], [8.519, 6.182, 7.614], [6.966, 3.278, 1.752], [7.344, 7.286, 1.732], [1.734, 1.517, 9.326], [2.25, 1.987, 5.869], [1.771, 4.541, 3.41], [4.494, 5.308, 1.973], [3.475, 10.06, 7.692], [8.213, 3.161, 6.548]], "O": [[5.133, 9.603, 2.499], [9.15, 7.424, 6.097], [6.22, 1.441, 1.227], [8.52, 6.79, 3.633], [3.901, 3.312, 5.907], [0.371, 9.025, 2.196], [4.503, 8.813, 8.95], [6.703, 4.356, 5.588], [1.051, 0.819, 0.383], [3.651, 1.18, 8.627], [5.241, 3.51, 8.757], [7.483, 2.273, 3.527], [3.309, 3.563, 2.471], [0.942, 3.689, 1.62], [1.177, 0.232, 5.549], [1.546, 2.663, 4.167], [1.892, 7.339, 9.683], [7.715, 8.978, 2.725], [8.454, 4.117, 8.351], [5.081, 1.138, 3.755], [9.973, 7.101, 8.651], [9.082, 3.068, 1.39], [6.525, 7.372, 5.572], [4.221, 6.208, 6.263], [5.548, 6.648, 0.479], [5.261, 4.002, 0.634], [9.803, 9.81, 7.919], [7.237, 3.206, 10.354], [9.365, 7.098, 1.222], [2.916, 8.569, 1.062], [4.619, 8.99, 6.343], [2.851, 5.845, 0.786], [10.603, 8.788, 10.451], [2.342, 4.356, 8.395], [6.52, 5.786, 7.761], [0.649, 6.179, 2.671], [2.927, 8.736, 4.24], [1.733, 10.242, 8.757], [3.655, 0.546, 5.975], [5.69, 4.164, 3.287], [7.68, 5.207, 1.586], [4.481, 6.13, 8.913], [9.523, 2.109, 5.349], [10.015, 4.273, 3.606], [7.942, 6.278, 9.811], [9.575, 9.993, 4.939], [3.733, 0.736, 0.718], [0.64, 7.874, 4.773], [3.453, 5.854, 3.776], [0.986, 1.839, 7.405], [9.123, 0.632, 10.24], [5.772, 6.727, 2.955], [1.333, 5.436, 5.267], [8.855, 1.588, 7.855], [2.697, 0.107, 3.005], [2.779, 2.79, 10.604], [0.142, 5.676, 0.064], [8.761, 0.541, 2.257], [6.596, 10.018, 4.735], [9.314, 4.927, 6.179], [0.37, 0.904, 2.746], [2.16, 8.296, 7.075], [6.688, 1.891, 6.279], [6.305, 0.525, 9.29], [7.28, 8.498, 7.94], [0.263, 3.058, 9.706], [7.939, 8.844, 10.605]], "Zr": [[6.805, 0.185, 2.757], [1.012, 7.457, 1.021], [5.097, 1.863, 10.17]]}}, "run_times": ["melt and quench on the learned potential PET-MAD-S 1.6 (with VASP's single points, to correct its pressure), 6 runs (98 to 101 atoms): 4,024 to 8,072 s each on 4 vCPUs (AMD EPYC, Intel Xeon).", "r²SCAN+rVV10 relaxation in VASP, 6 runs (98 to 101 atoms): 285 to 1,090 s each on 16 vCPUs (AMD EPYC, Intel Xeon).", "r²SCAN response to a field in VASP, 4 runs (98 to 101 atoms): 1,479 to 1,903 s each on 16 vCPUs (AMD EPYC).", "r²SCAN+rVV10 force constants in VASP, 4 runs (98 to 101 atoms): 327 to 826 s each on 16 vCPUs (AMD EPYC).", "r²SCAN+rVV10 elastic constants in VASP, 6 runs (98 to 101 atoms): 812 to 1,308 s each on 16 vCPUs (AMD EPYC, Intel Xeon).", "HSE06 levels in VASP, 4 runs (98 to 101 atoms): 207 to 326 s each on 16 vCPUs (AMD EPYC).", "r²SCAN optical spectrum in VASP, 4 runs (98 to 101 atoms): 555 to 800 s each on 16 vCPUs (AMD EPYC, Intel Xeon)."]}